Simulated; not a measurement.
{"formula": "La2AuP2O", "space_group": "C2/m", "property": "plasma frequency and Fermi velocity", "method": {"name": "r²SCAN", "program": "The DFT code and BoltzTraP2 26.3.1", "known_error": "In our tests on 28 metals, its plasma frequencies missed the measured ones by 13% in the median and were mostly too high, most of all in the magnets Fe and FeSn, at 1.7 and 2.6 times the measured."}, "notes": ["BoltzTraP2 interpolated the bands from 1700 irreducible k-points. The sums over the Fermi surface are at 300 K, without spin–orbit coupling. The plasma frequency is Drude's, unscreened. All electrons are taken to have one mean free path λ, which isn't calculated. Correlations that make electrons heavier are left out."], "caution": "Some of these results are doubtful; see the notes after them.", "values": {"plasma_frequency_eV": 0.45, "rms_fermi_velocity_1e5_m_per_s": 2.48, "resistivity_times_mean_free_path_1e-16_ohm_m2": 654, "lowest_plasma_frequency_eV": 0.2, "highest_plasma_frequency_eV": 0.56, "resistivity_times_mean_free_path_along_best_axis_1e-16_ohm_m2": 438, "resistivity_times_mean_free_path_along_worst_axis_1e-16_ohm_m2": null}, "structure": {"cell": {"a": 15.455, "b": 4.282, "c": 10.1, "beta": 130.49}, "sites": [["La", "4i", 0.1323, 0, 0.4522], ["La", "4i", 0.1739, 0, 0.1147], ["Au", "4i", 0.4131, 0, 0.2024], ["P", "4i", 0.1456, 0, 0.7674], ["P", "4i", 0.4537, 0, 0.8585], ["O", "4i", 0.2767, 0, 0.4243]], "relaxed_in": "r²SCAN", "starting_structure": "a calculated one from the Materials Project"}, "ground_state": {"method": "r²SCAN", "program": "dft", "energy_above_hull_meV_per_atom": 0, "magnetic_order": "none"}, "notes_on_the_results": {"notes": ["The plasma frequency is 0.56 eV along a, 0.50 along b and 0.20 normal to the ab plane, with a root mean square of 0.45.", "The resistivity times λ is 438 × 10⁻¹⁶ Ω m² along a, 537 along b and 2300 normal to the ab plane, with a harmonic mean of 654. A product of over 999 isn't given as a value, since it is only rough, and the k-mesh's noise can make it far too low.", "In this method it has few carriers, whose number rests on a slight overlap of the bands, so these figures are only rough.", "The remaining notes are on the crystal's structure and ground state.", "The ground state's bands, in r²SCAN, touch or overlap only slightly, and that functional can close a real gap."]}, "run_times": {"this_property": ["r²SCAN single point with band energies, 7 runs (12 atoms, 192 k-points): from 10 s (bands at 85 k-points) to 2.8 min (bands at 1,700 k-points) on 16 vCPUs, summing to 4.8 min.", "BoltzTraP2, band interpolation and Boltzmann transport, 4 runs (12 atoms, 2 bands): from 2 s (85 irreducible k-points) to 13 s (1,700 irreducible k-points) on 4 vCPUs (AMD EPYC), summing to 20 s.", "Together these used 79 vCPU-minutes."]}}